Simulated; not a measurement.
{"material": "amorphous SiO₂/largely crystalline HfO₂ with an oxide layer of 75% Ag and 25% Ti", "family": "dipole layers between amorphous silica and largely crystalline hafnia", "design": {"dopant": "Ag", "codopant": "Ti", "share": 25}, "added_cations_1e14_per_cm2": {"Ag": 5.44, "Ti": 1.81}, "method": "Learned potentials made this structure. NEP89 quenched the two films, and PET-MAD relaxed them, and then, with every mass set to 25 u, melted the middle of the stack at 5000 K, held it at 3200 K for 4.5 ps, cooled it to 1400 K in 9 ps and then to 100 K, and relaxed it. r²SCAN at 500 eV (PAW, Γ point, dipole correction) then relaxed it for up to 12 steps, towards 0.12 eV/Å. Atoms tagged 0 stayed where the potentials put them, and those tagged 2 moved as one body. The undoped stacks' and crystalline oxides' values were calculated beforehand in the DFT code, with the same PAW files. A threshold shift is the vacuum step of a blank, which is the same stack with a layer of HfO₂, less this stack's.", "check_against_measurements": "This method missed its check: for six elements, differences between mean shifts were 0.32 V off, where 0.25 was allowed and predicting no change gives 0.44. That supports a large change's direction, and not its size. The other quantities are unchecked. No measured shift was compared for Ag. Measured with Ti alone, in other stacks: about +0.25 V for 1 nm of its oxide (Maeng et al., Applied Physics Letters 96, 082905, 2010).", "limits": "There is no silicon channel, gate metal or fixed charge, and the layer was put at the interface by hand. The potentials have no explicit long-range electrostatics. PET-MAD's energies favour large dipoles more than r²SCAN's do, so it probably exaggerates differences between layers. The slab's free faces can set its gap. The melt's height is fixed by an assumed volume for each oxide, which the added thickness mostly repeats.", "note": "This is one small glass. Its step scatters from glass to glass by 0.6 to 1.2 V, depending on the layer, so only the mean of many is a prediction. A state's shares are as the DFT code divides it among the atoms, and another division would give other shares.", "zero_of_the_shifts": "The blank only adds HfO₂ to HfO₂, which should shift nothing, yet its vacuum step lies 0.26 ± 0.05 V from that of the stack with no layer, for an unknown cause. So the zero of these shifts is unsure by about that much, and those from the blank were mostly more negative than the measured ones.", "threshold_shift_of_all_cells_V": {"mean": -0.882, "standard_error": 0.079, "cells": 122, "mean_from_the_stack_with_no_layer": -0.603}, "r2SCAN": {"vacuum_step_hafnia_less_silica_eV": -1.054, "slab_gap_eV": 1.979, "highest_filled_state_shares": {"O": 0.44, "Si": 0.01, "Hf": 0.02, "Ti": 0.01, "Ag": 0.52}, "lowest_empty_state_shares": {"O": 0.35, "Si": 0.02, "Hf": 0.04, "Ti": 0.13, "Ag": 0.46}, "threshold_shift_V": -0.446, "largest_force_left_eV_per_angstrom": 0.08, "dopants": {"Ag": {"effective_coordination_number": 3.04, "oxygen_bond_angstrom": 2.34, "share_of_its_oxygens_on_Si": 0.56, "share_of_its_oxygens_on_Hf": 0.56}, "Ti": {"effective_coordination_number": 4.38, "oxygen_bond_angstrom": 1.863, "share_of_its_oxygens_on_Si": 0.11, "share_of_its_oxygens_on_Hf": 0.89}}, "Si_O_Si_bridges": 44, "oxygens_on_one_Si": 8, "O_O_bonds": 0}, "structure_from_the_learned_potentials": {"cell_angstrom": [10.5, 10.5, 29.0], "elements": "O Si O O O O Si O O O Si O O O Si O O Si O Si O Si O O O Si O Si Si O Si Si O O O O Si O O O O O Si O O O O O Si Si Si Si O O O O O O O O Si O O Si Si Si O O Si O Si O O Hf O Hf Hf Hf Hf O Hf O Hf Hf O O Hf O Hf O Hf O Hf O O Hf O O O Hf O Hf O O O O O O O O O O Hf O O O O O O O O O O O Hf Hf Hf O Hf O O Hf O O O O Hf O Hf O Hf O O O O O Ti Ag Ag O O Ag Ag Ag O Ag O O Ti", "tags": "010100001001101001000101011101000010001111011110110101011011111010010011112211221221121212112222111112212221122121222111122212211112121112222121111111111111111", "positions_angstrom": [[2.121, 7.28, 5.495], [6.133, 9.308, 10.055], [10.264, 1.556, 8.23], [4.651, 2.309, 14.38], [2.691, 8.242, 7.984], [8.355, 8.876, 7.049], [4.831, 10.38, 6.378], [0.05, 10.174, 6.269], [6.028, 5.294, 11.4], [6.27, 8.581, 8.617], [0.687, 0.964, 7.006], [1.972, 9.327, 11.568], [1.613, 2.717, 10.091], [10.127, 7.461, 5.866], [0.973, 7.968, 11.509], [0.096, 8.623, 8.282], [5.405, 4.219, 6.644], [5.336, 4.534, 10.145], [1.073, 3.748, 7.834], [0.381, 2.865, 8.989], [3.674, 9.359, 5.8], [9.158, 3.052, 11.404], [3.021, 3.514, 5.972], [7.335, 8.773, 10.976], [0.8, 4.905, 5.511], [4.113, 6.488, 15.064], [5.56, 7.928, 17.398], [4.299, 1.747, 12.92], [0.868, 6.426, 6.078], [3.32, 5.88, 13.765], [1.425, 3.586, 6.259], [3.498, 0.993, 8.601], [4.831, 1.484, 5.904], [4.603, 10.494, 7.971], [5.098, 7.738, 14.708], [6.742, 6.724, 6.887], [9.913, 8.779, 6.819], [4.023, 2.496, 8.203], [3.315, 0.63, 10.16], [1.688, 4.698, 11.96], [6.256, 0.436, 9.969], [8.46, 4.397, 11.951], [6.857, 8.356, 7.131], [6.177, 3.169, 9.804], [1.225, 7.091, 12.83], [9.717, 3.476, 9.916], [3.804, 4.185, 10.508], [1.055, 6.288, 7.697], [1.778, 5.608, 13.304], [7.228, 5.302, 12.499], [1.317, 7.613, 8.587], [8.394, 8.3, 12.104], [0.813, 2.128, 5.856], [9.902, 8.298, 11.395], [2.126, 0.716, 7.749], [3.918, 0.163, 12.704], [2.983, 2.507, 12.355], [6.137, 9.443, 6.135], [8.058, 1.871, 11.131], [1.449, 7.247, 10.142], [3.499, 9.964, 11.297], [10.141, 2.437, 12.512], [0.866, 5.066, 14.519], [5.452, 5.758, 7.258], [6.517, 1.851, 10.693], [3.242, 7.932, 6.466], [4.287, 6.706, 6.651], [4.663, 8.979, 10.749], [4.372, 2.923, 6.66], [5.309, 5.519, 8.864], [2.506, 3.533, 11.195], [7.885, 6.804, 12.587], [0.724, 2.04, 19.657], [8.118, 5.922, 18.122], [2.539, 3.474, 21.484], [4.289, 4.888, 21.97], [4.169, 6.095, 17.961], [9.443, 3.122, 19.291], [4.289, 10.135, 21.984], [6.043, 6.0, 21.69], [2.709, 8.67, 19.434], [9.538, 3.47, 21.488], [0.789, 4.885, 21.97], [9.347, 8.75, 19.39], [7.304, 9.937, 15.81], [2.539, 0.748, 21.688], [6.036, 8.847, 19.272], [4.288, 8.761, 23.455], [7.919, 0.888, 17.142], [7.785, 3.512, 23.443], [4.206, 0.803, 17.862], [7.532, 2.298, 15.728], [9.54, 2.219, 23.072], [2.538, 8.722, 21.5], [4.286, 3.516, 23.441], [0.79, 10.134, 21.984], [6.17, 0.017, 18.034], [4.841, 5.233, 15.866], [7.68, 2.206, 18.83], [2.606, 3.23, 19.329], [4.327, 2.154, 19.531], [7.791, 4.886, 21.973], [0.789, 6.32, 23.501], [2.47, 9.923, 17.891], [4.29, 1.077, 23.5], [6.036, 3.476, 21.486], [6.037, 8.723, 21.5], [4.431, 10.371, 16.063], [7.912, 4.551, 19.831], [0.79, 1.076, 23.502], [0.792, 3.514, 23.441], [0.76, 9.688, 19.815], [2.539, 7.467, 23.079], [6.171, 5.151, 18.05], [7.795, 6.32, 23.504], [9.539, 0.743, 21.692], [6.041, 0.748, 21.69], [6.767, 4.649, 13.917], [8.614, 6.431, 16.32], [9.883, 1.915, 17.386], [9.536, 9.982, 17.793], [9.54, 5.998, 21.686], [9.537, 8.719, 21.499], [4.289, 6.321, 23.499], [5.962, 3.439, 19.189], [7.788, 10.133, 21.986], [6.04, 2.224, 23.071], [3.099, 6.934, 16.276], [0.809, 0.647, 18.212], [7.783, 9.911, 19.941], [2.392, 4.63, 17.801], [2.54, 2.224, 23.069], [2.13, 6.952, 18.656], [2.538, 6.0, 21.685], [4.202, 4.688, 19.684], [10.034, 6.966, 18.695], [5.86, 3.434, 15.438], [7.79, 1.074, 23.505], [9.541, 7.466, 23.079], [0.789, 8.761, 23.455], [6.041, 7.469, 23.081], [4.417, 7.463, 19.492], [7.784, 8.76, 23.457], [4.283, 10.005, 19.762], [0.857, 4.618, 19.898], [5.313, 2.646, 17.281], [0.865, 5.619, 18.418], [0.502, 3.319, 15.925], [8.663, 1.007, 13.84], [5.619, 2.005, 12.028], [8.512, 9.294, 13.344], [0.719, 0.668, 12.105], [8.623, 8.051, 15.071], [0.776, 7.01, 15.871], [2.413, 1.914, 17.719], [9.028, 4.844, 14.715], [9.746, 4.544, 17.894], [7.631, 7.541, 19.183], [5.647, 9.086, 15.946]]}, "structure_after_r2SCAN": {"cell_angstrom": [10.5, 10.5, 29.0], "elements": "O Si O O O O Si O O O Si O O O Si O O Si O Si O Si O O O Si O Si Si O Si Si O O O O Si O O O O O Si O O O O O Si Si Si Si O O O O O O O O Si O O Si Si Si O O Si O Si O O Hf O Hf Hf Hf Hf O Hf O Hf Hf O O Hf O Hf O Hf O Hf O O Hf O O O Hf O Hf O O O O O O O O O O Hf O O O O O O O O O O O Hf Hf Hf O Hf O O Hf O O O O Hf O Hf O Hf O O O O O Ti Ag Ag O O Ag Ag Ag O Ag O O Ti", "tags": "010100001001101001000101011101000010001111011110110101011011111010010011112211221221121212112222111112212221122121222111122212211112121112222121111111111111111", "positions_angstrom": [[2.121, 7.28, 5.495], [6.151, 9.364, 10.032], [10.264, 1.556, 8.23], [4.652, 2.399, 14.288], [2.691, 8.242, 7.984], [8.355, 8.876, 7.049], [4.831, 10.38, 6.378], [0.05, 10.174, 6.269], [6.071, 5.351, 11.354], [6.27, 8.581, 8.617], [0.687, 0.964, 7.006], [1.979, 9.341, 11.541], [1.621, 2.719, 10.066], [10.127, 7.461, 5.866], [0.976, 8.0, 11.446], [0.096, 8.623, 8.282], [5.405, 4.219, 6.644], [5.356, 4.549, 10.146], [1.073, 3.748, 7.834], [0.381, 2.865, 8.989], [3.674, 9.359, 5.8], [9.172, 3.103, 11.402], [3.021, 3.514, 5.972], [7.36, 8.897, 10.975], [0.8, 4.905, 5.511], [4.11, 6.601, 14.808], [5.576, 8.007, 17.116], [4.259, 1.782, 12.87], [0.868, 6.426, 6.078], [3.332, 5.974, 13.517], [1.425, 3.586, 6.259], [3.498, 0.993, 8.601], [4.831, 1.484, 5.904], [4.603, 10.494, 7.971], [5.113, 7.815, 14.416], [6.742, 6.724, 6.887], [9.913, 8.779, 6.819], [4.023, 2.496, 8.203], [3.311, 0.652, 10.158], [1.648, 4.744, 11.85], [6.295, 0.488, 9.891], [8.523, 4.49, 11.9], [6.857, 8.356, 7.131], [6.221, 3.211, 9.773], [1.152, 7.13, 12.78], [9.706, 3.476, 9.894], [3.834, 4.174, 10.524], [1.055, 6.288, 7.697], [1.77, 5.653, 13.19], [7.284, 5.392, 12.435], [1.317, 7.613, 8.587], [8.472, 8.371, 12.024], [0.813, 2.128, 5.856], [9.919, 8.312, 11.218], [2.126, 0.716, 7.749], [3.88, 0.193, 12.704], [2.924, 2.533, 12.343], [6.137, 9.443, 6.135], [8.037, 1.932, 11.194], [1.505, 7.238, 10.127], [3.499, 9.99, 11.291], [10.174, 2.498, 12.49], [0.951, 5.119, 14.456], [5.452, 5.758, 7.258], [6.524, 1.888, 10.659], [3.242, 7.932, 6.466], [4.287, 6.706, 6.651], [4.692, 9.039, 10.743], [4.372, 2.923, 6.66], [5.309, 5.519, 8.864], [2.494, 3.554, 11.164], [7.927, 6.897, 12.516], [0.671, 2.113, 19.387], [7.998, 5.997, 17.849], [2.461, 3.541, 21.175], [4.212, 4.956, 21.661], [4.08, 6.14, 17.68], [9.383, 3.213, 18.987], [4.211, 10.203, 21.674], [5.966, 6.068, 21.381], [2.627, 8.732, 19.127], [9.46, 3.538, 21.179], [0.711, 4.953, 21.661], [9.276, 8.809, 19.089], [7.253, 10.007, 15.543], [2.461, 0.816, 21.378], [5.968, 8.916, 18.972], [4.21, 8.829, 23.146], [7.856, 0.933, 16.934], [7.707, 3.58, 23.134], [4.126, 0.864, 17.579], [7.486, 2.372, 15.556], [9.462, 2.287, 22.763], [2.461, 8.789, 21.191], [4.208, 3.584, 23.132], [0.712, 10.201, 21.674], [6.087, 0.107, 17.771], [4.771, 5.347, 15.647], [7.604, 2.272, 18.589], [2.522, 3.308, 19.034], [4.217, 2.214, 19.276], [7.713, 4.953, 21.664], [0.711, 6.387, 23.192], [2.39, 9.996, 17.594], [4.212, 1.144, 23.191], [5.958, 3.543, 21.177], [5.959, 8.791, 21.191], [4.371, 10.427, 15.793], [7.848, 4.617, 19.536], [0.712, 1.143, 23.193], [0.714, 3.582, 23.132], [0.684, 9.761, 19.514], [2.462, 7.534, 22.77], [6.072, 5.172, 17.782], [7.717, 6.387, 23.195], [9.461, 0.81, 21.383], [5.964, 0.816, 21.381], [6.802, 4.73, 13.83], [8.237, 6.429, 16.008], [9.8, 1.998, 17.175], [9.469, 10.043, 17.49], [9.463, 6.066, 21.377], [9.46, 8.787, 21.19], [4.211, 6.388, 23.19], [5.883, 3.475, 18.933], [7.71, 10.201, 21.676], [5.962, 2.291, 22.762], [3.097, 7.094, 16.001], [0.735, 0.724, 17.943], [7.728, 9.994, 19.619], [2.32, 4.715, 17.493], [2.462, 2.292, 22.76], [2.03, 7.022, 18.361], [2.46, 6.068, 21.376], [4.105, 4.757, 19.404], [9.943, 7.068, 18.284], [5.856, 3.561, 15.294], [7.712, 1.142, 23.196], [9.463, 7.534, 22.77], [0.712, 8.829, 23.146], [5.963, 7.536, 22.772], [4.336, 7.54, 19.165], [7.707, 8.828, 23.148], [4.203, 10.066, 19.46], [0.752, 4.701, 19.569], [5.232, 2.706, 17.067], [0.762, 5.694, 18.063], [0.678, 3.259, 15.719], [8.444, 1.074, 13.772], [5.55, 2.004, 11.933], [8.772, 9.369, 13.24], [0.642, 0.65, 12.146], [8.747, 8.105, 14.961], [0.874, 7.349, 15.566], [2.327, 1.998, 17.412], [9.159, 4.836, 14.62], [9.659, 4.635, 17.567], [7.564, 7.604, 18.95], [5.613, 9.159, 15.669]]}, "run_times": ["melt and quench of 2 cells with the learned potential PET-MAD, 64 runs (159 atoms): 2,038 to 5,096 s each on 4 vCPUs (AMD EPYC, Intel Xeon).", "r²SCAN relaxation, 122 runs (159 atoms): 91 to 1,051 s each on 16 vCPUs (AMD EPYC, Intel Xeon).", "HSE06 single point, 4 runs (159 atoms): 439 to 852 s each on 16 vCPUs (AMD EPYC, Intel Xeon)."]}